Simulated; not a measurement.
{"formula": "K6AmO6", "space_group": "R-3", "property": "refractive index and optical absorption", "method": {"name": "r²SCAN by independent particles, moved to HSE06's gap, without excitons, local fields, phonons or spin–orbit coupling", "program": "dft", "known_error": "We have no test on magnets, and in our tests on 54 other crystals with direct gaps over 1.2 eV, it missed the refractive index measured below the gap by 3% on average."}, "notes": ["Spin–orbit coupling, which is left out, splits a partly filled f shell, and may change the gap and this spectrum markedly.", "The onsets share the error of HSE06's gap. We have no test on such magnets, and in our tests on four magnetic dioxides of actinides HSE06 missed the measured gap by 0.3 eV on average.", "Coordinates of k are in the reciprocal axes of the conventional cell.", "The remaining notes are on the crystal's structure and ground state.", "Nearly all the compounds of Am from which the hull is built are copies of like elements' compounds, so a missing competing phase is likelier than usual.", "A partly filled 5f shell has several states in r²SCAN, and a calculation can end in one that is up to 0.1 eV per atom above the lowest, with another gap and another ranking of the magnetic orders. In our tests against measurement, r²SCAN bound trivalent americium too weakly, by about 0.8 eV for each Am atom, and tetravalent by 0.4. So it can make americium divalent where it really isn't.", "r²SCAN puts the filled 5f levels of americium too high and the empty ones too low, so the real gap may be much wider than r²SCAN's, as it was by 1.5 to 2 eV in our tests of three dioxides.", "r²SCAN can choose the wrong magnetic order, or give one to a crystal that really has none."], "caution": "Some of these results are doubtful; see the notes after them.", "values": {"refractive_index_at_long_wavelengths": 1.81, "electronic_permittivity": 3.28, "refractive_index_at_589_nm": 1.9, "refractive_index_at_589_nm_by_polarisation": {"across c": 1.92, "along c": 1.88}, "birefringence_at_long_wavelengths": 0.035, "birefringence_at_589_nm": 0.082, "abbe_number": null, "onset_of_direct_absorption_at_1_per_μm_eV": 2.26, "onset_above_band_gap_eV": 0.06, "onset_of_direct_absorption_at_10_per_μm_eV": 3.08, "direct_absorption_at_589_nm_per_μm": 0, "efficiency_of_an_ideal_solar_cell_0.5_μm_thick_by_direct_absorption_percent": 6.6}, "structure": {"cell": {"a": 10.17, "c": 8.129}, "sites": [["K", "18f", 0.0478, 0.2602, 0.6622], ["Am", "3a", 0, 0, 0], ["O", "18f", 0.0368, 0.1845, 0.1499]], "relaxed_in": "r²SCAN", "starting_structure": "a guess, made by putting other elements into another crystal's structure, with its cell estimated from like compounds, by learned potentials and a fit to DFT's volumes"}, "ground_state": {"method": "r²SCAN", "program": "dft", "energy_above_hull_meV_per_atom": 0, "magnetic_order": "ferromagnetic", "kind_of_order_is_decided_in_this_method": false}, "notes_on_the_results": {"notes": ["Every transition is moved up by 1.69 eV, which makes the least direct gap 2.21 eV, as in HSE06. That is also its band gap, to within 0.02 eV.", "The transition across r²SCAN's least direct gap, at the zone-boundary point k = (0.5, 0.5, 0), is forbidden or nearly so: its Kane energy 2|p|²/m is under 0.01 eV. No transition at that point up to 3.0 eV higher has a mean Kane energy of 1 eV.", "The polarisations' onsets lie close together: their spread, from where one reaches 1 per μm to where all do, is 0.04 eV.", "Up to 9 eV, the mean ε₂, smoothed by 0.1 eV, has 5 peaks, of which the lowest in energy and the most prominent are 0.28 at 2.3 eV, 1.7 at 3.2 eV, 5.7 at 5.9 eV and 2.4 at 7.6 eV.", "The mean index rises by 0.0264 from 656 to 486 nm, for an Abbe number of 34.3, which doesn't count, since the crystal absorbs at or near those wavelengths.", "Sunlight (AM1.5G) offers 10.6 mA/cm² above the band gap of 2.20 eV, of which a film 500 nm thick on a mirror, with no reflection at its front, absorbs 3.8. With only the radiative loss of a perfect absorber with that gap, a film's efficiency would be 6.6%. That is as uncertain as the absorption near the edge.", "The shift exceeds the gap that it corrects, so the strength of the absorption near the edge is uncertain. Where that absorption is strong, the index is uncertain too, even at long wavelengths. In a magnet one shift for all transitions is crude, and those within an ion's own shell, which colour many such crystals, are missing. Its magnetic order, with its orbitals, has less symmetry than the given structure, and so adds to any difference between polarisations. Domains, or warmth, would average that part out. With Am, spin–orbit coupling could lower the edge by anything from almost nothing to about 1.2 eV, and no value from this spectrum is corrected for that. If p, d or f levels of Am form a band edge, spin–orbit coupling mixes them, which can brighten a weak or forbidden transition, though not one that parity forbids. r²SCAN misplaces the f levels of Am, so the transitions from or to them are unreliable.", "The order of its spins splits polarisations that the given structure makes alike, so the spread of the onsets is unsure, and the birefringence may owe something to that order.", "The remaining notes are on the crystal's structure and ground state.", "The crystal's relaxation moved far from the starting structure.", "The ground state's moments on americium are the spins alone, without the orbital moments that spin–orbit coupling brings. The real moments on americium, and their order, may be quite different, or they may vanish.", "The magnetic order is undecided, since the lowest states are too close to rank with confidence.", "A distortion to a lower symmetry shifts atoms by up to 0.02 Å, which is averaged out in the structure that is given."]}, "run_times": {"this_property": ["HSE06 single point with band energies (13 atoms, 36 k-points, bands at 6 k-points, spin-polarised): 19 min on 16 vCPUs (Intel Xeon).", "PBEsol+U single point, 2 runs (13 atoms, 18 k-points, spin-polarised): 20 to 39 s each on 4 vCPUs (Intel Xeon).", "PBEsol+U single point (13 atoms, 18 k-points, spin-polarised): 20 s on 16 vCPUs (Intel Xeon).", "PBEsol+U search for the lowest filling of the orbitals (13 atoms, 18 k-points, spin-polarised, light settings): 39 s on 4 vCPUs (Intel Xeon).", "HSE06 single point (13 atoms, 36 k-points, spin-polarised): 3.8 min on 16 vCPUs (Intel Xeon).", "r²SCAN single point with independent-particle optics, 2 runs (13 atoms, 180 k-points, spin-polarised): 79 s (1 k-point for the optics, 31 empty bands) and 13 min (60 empty bands, k·p interpolation between the k-points) on 16 vCPUs (Intel Xeon).", "Together these used 10 vCPU-hours."]}}